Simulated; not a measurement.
{"formula": "Na2LiCrH6", "space_group": "Fm-3m", "property": "altermagnetism and spin splitting", "method": {"name": "r²SCAN", "program": "dft", "known_error": "Its classing of a given order agreed with a second analysis for all 137 antiferromagnets in our tests, so it is as sure as the calculated order and structure."}, "notes": ["The remaining notes are on the crystal's structure and ground state.", "r²SCAN can choose the wrong magnetic order, or give one to a crystal that really has none."], "caution": "The crystal's structure or ground state is in some doubt; see the notes after the results.", "values": {"is_altermagnet": false, "largest_spin_moment_within_a_sphere_μB": 2.1}, "structure": {"cell": {"a": 7.31}, "sites": [["Na", "8c", 0.25, 0.25, 0.25], ["Li", "4a", 0, 0, 0], ["Cr", "4b", 0.5, 0.5, 0.5], ["H", "24e", 0.265, 0, 0]], "relaxed_in": "r²SCAN", "starting_structure": "a calculated one from the Alexandria database"}, "ground_state": {"method": "r²SCAN", "program": "dft", "energy_above_hull_meV_per_atom": 0, "magnetic_order": "antiferromagnetic"}, "notes_on_the_results": {"notes": ["In the calculated order, spins are opposed in 2/3 of the Cr–Cr pairs at 5.17 Å and in 1/3 at 7.31 Å. The real crystal's pattern can be another.", "It isn't an altermagnet, since a translation takes one spin's atoms to the other's, which makes the two spins' bands the same at every k-point. None of the orders that were searched is one.", "The remaining notes are on the crystal's structure and ground state.", "Without a U, the gap in r²SCAN of a compound with moments on an open d shell can be several times too narrow."]}}